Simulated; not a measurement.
{"film": "amorphous In–Ga–Zn oxide (In:Ga:Zn = 3:1:1)", "defect": "an oxygen vacancy", "method": "Plane-wave PAW DFT in VASP 6.6.1, with the potentials In_d, Ga_d_GW, Zn, O and H, at 450 eV, in a periodic amorphous cell of about 72 metal atoms, made self-consistent at the one k-point (¼, ¼, ¼). Each run begins with a rough one in PBEsol, which in a charged cell gives a BRMIX warning, as it starts from neutral atoms. Every run is a single point at a structure that r²SCAN relaxed in our DFT code, in a cell that a learned potential had quenched. A defect's structure is a minimum from a search about one site. It needn't be the lowest there, nor its charge the stable one. The cell has one defect for about 100 O, and a uniform background cancels any charge. Its O are matched to the perfect film's by the least movement, which also names any vacant site, and a distance from the defect is from the nearest of that site and its H. r²SCAN and LAK are meta-GGAs, and HSE06 is a screened hybrid. A shift is a core electron's binding energy, as XPS sees it, less its element's mean in the perfect cell. An initial-state shift has no hole, and is that of the depth of r²SCAN's 1s level, for the metals too. A shift with the hole comes from the cost in total energy of taking an electron from one atom's O 1s, In 3d, Ga 2p or Zn 2p shell and out of the cell, while the valence electrons relax, without spin, and the atoms and the other core electrons are held. That cost less the 1s level's depth is set against its mean over eight O, or two atoms of that metal, drawn at random from the perfect cell, and the difference is added to the initial-state shift. A defect's cell is aligned with the perfect one on the levels of the half of the atoms that lie furthest from the defect. The atoms described are any hydroxyl's O, the nearest metal to any H on metal and, where electrons are trapped, the nearby metal or pair of metals whose spheres gain most s electrons in r²SCAN. Beside an H, those must also match the metals that hold the electrons in our DFT code. If that leaves no O or no metal, the most changed one is added, which is that within 4 Å whose 1s level the defect moves most, up or down. In, Ga and Zn count as bonded to O within 2.65, 2.35 and 2.5 Å, and to H within 2.45, 2.2 and 2.25, and H to O within 1.3.", "film's_making": "The film is modelled by 8 cubic, periodic and stoichiometric cells of 168 atoms, with no surface and no hydrogen of their own. A learned potential cooled each from a melt, at 10 K/ps from 1,900 to 700 K, at no pressure. r²SCAN relaxed the cells to zero pressure, though a cube keeps a shear stress of about 1 GPa, and aged them: it put a vacancy (neutral, and +2) or a proton at each O, or a hydride beside each metal atom, relaxed, undid that and relaxed again, and kept any form that was over 0.04 eV lower with no O–O or metal–metal bond. A wider search can still find lower ones. A sputtered or ALD film isn't made so, and its structure may differ.", "known_errors": "An initial-state shift can have the wrong sign beside a defect: in our first 450 or so defects, r²SCAN's hole added 0.4 to 1.0 eV at a hydroxyl, and took 0.3 to 1.0 eV from a metal with trapped electrons, 0.2 ± 0.1 from a hydride's metal and 0.1 ± 0.2 from an O beside a vacancy. Beside a charged defect that was alone, with no free carriers, the shifts would be roughly 0.2 eV higher for each positive charge and lower for each negative one, which can be 100% of them, and that isn't added. The few drawn atoms leave the zero of the shifts with a hole unsure by about 0.04 eV, or 8% of a shift of 0.5 eV. In five defects' cells, a cutoff of 600 eV or four k-points moved r²SCAN's shifts by at most 0.01 eV, or 2% of their mean size. Between gases, such shifts were within about 5% of those of PySCF with all electrons, though each metal had only two or three gases. No larger cell was tried, and no second code has repeated a film.", "lab_check": "Against hydroxyls' measured O 1s shifts in eight crystalline hydroxides and oxyhydroxides, r²SCAN's were 14% (0.16 eV) off on average, mostly too small, which passes our bar of 25%. LAK's and HSE06's were 12% off. In amorphous InGaZnO₄, ZnGa₂O₄ and ZnAl₂O₄, seven separations of O 1s from a metal's line, less the same in that metal's own oxide, were 92% (0.23 eV) off in r²SCAN, which misses that bar, though the sources themselves scatter by 0.1 to 0.3 eV. The shifts of metal–metal bonds in GaSe and InSe had the right sign and were 33% too small, but are too few for a test. No shift at a vacancy or a hydride was checked.", "series": "XPS shifts: oxygen vacancies in amorphous In–Ga–Zn oxide (In:Ga:Zn = 3:1:1)", "cell": {"name": "cell 8, site 123, from a later search", "atoms_with_no_defect": "In42 Ga14 Zn14 O98", "side_Å": 12.97, "film's_density_g/cm³": 6.27}, "charge": "+2", "metals_about_the_vacant_site_in_the_perfect_film": "InGaZn", "atoms_within_4_Å_of_the_defect_or_described_below,_by_their_numbers_in_this_cell,_xyz_in_Å": "the vacant site: 0.00 0.00 0.00; In 26: -1.26 0.68 1.48; Ga 53: 1.20 -1.70 0.13; O 166: 2.16 -0.12 -0.13; O 151: -1.99 0.79 -0.53; O 86: 0.52 -0.03 2.31; Zn 61: 1.63 1.33 -1.14; O 117: 0.27 -1.89 -1.50; O 137: 0.72 0.78 -2.77; O 130: -2.19 -1.24 1.67; O 136: 0.32 -2.75 1.38; O 126: -0.99 2.81 1.01; In 2: -3.03 -1.09 -0.36; Ga 47: 1.01 -1.01 -2.98; O 138: 0.83 3.08 -1.03; In 12: -1.50 2.78 -1.30; O 77: 2.16 2.55 1.39; Ga 45: 0.71 3.47 0.79; O 164: 2.88 -2.48 0.37; In 4: 2.27 1.11 2.89; O 157: -2.59 -1.34 -2.56; In 25: -0.06 -1.63 3.52", "atoms": [{"line": "O 1s of atom 166", "is": "the most changed O within 4 Å", "neighbours_(and_how_many_O_each_metal_has)": "Zn at 1.84 Å (4 O), Ga at 1.87 Å (4 O), In at 2.16 Å (6 O)", "from_the_defect_Å": 2.16, "in_the_perfect_film": "Zn at 1.87 Å (4 O), Ga at 1.92 Å (6 O), In at 2.03 Å (6 O)", "moved_from_there_Å": 1.4, "initial-state_shift_in_r²SCAN_eV": 0.17, "of_which_the_change_from_the_perfect_film_eV": 1.15, "shift_with_the_hole_eV": {"r²SCAN": 0.28, "LAK": 0.31, "HSE06": 0.29}}, {"line": "Zn 2p of atom 61", "is": "the most changed metal within 4 Å", "neighbours": "O at 1.84, 1.93, 1.94 and 2.10 Å; nearest metal Ga at 2.89 Å", "from_the_defect_Å": 2.39, "in_the_perfect_film": "O at 1.87, 1.95, 1.96 and 1.98 Å; nearest metal Ga at 2.94 Å", "moved_from_there_Å": 0.45, "initial-state_shift_in_r²SCAN_eV": 0.17, "of_which_the_change_from_the_perfect_film_eV": 0.53, "shift_with_the_hole_eV": {"r²SCAN": 0.15, "LAK": 0.14, "HSE06": 0.13}}], "other_atoms_within_4_Å": {"columns": "the atom (and its neighbours), its distance from the defect in Å, its initial-state shift in r²SCAN, and the change in that from the perfect film, in eV", "rows": ["In 26 (5 O) 2.06 -0.02 0.10", "Ga 53 (4 O) 2.08 0.36 0.34", "O 151 (In3, was In4) 2.21 0.05 0.04", "O 86 (In3) 2.37 0.23 0.38", "O 117 (InGa2) 2.43 0.56 0.20", "O 137 (InGaZn) 2.96 -0.16 0.05", "O 130 (In4) 3.02 0.09 -0.11", "O 136 (In3Ga) 3.09 0.51 -0.01", "O 126 (In2Ga2) 3.14 0.73 -0.22", "In 2 (5 O) 3.24 0.34 -0.15", "Ga 47 (4 O) 3.30 0.08 0.08", "O 138 (InGa2Zn) 3.35 0.59 0.18", "In 12 (6 O) 3.42 0.34 0.05", "O 77 (InGa2) 3.62 0.41 0.15", "Ga 45 (4 O) 3.63 0.15 -0.10", "O 164 (In3GaZn, was InGaZn) 3.82 -0.31 -0.10", "In 4 (5 O) 3.84 -0.21 0.17", "O 157 (In4) 3.88 0.34 0.12", "In 25 (5 O) 3.88 0.30 0.05"]}, "initial-state_shifts_in_r²SCAN_of_the_cell's_97_O": {"mean_change_from_the_perfect_film_of_the_12_within_4_Å_eV": 0.15, "greatest_eV": {"here": 0.89, "at_the_same_sites_in_the_perfect_film": 0.95}, "number_over_+0.8_eV": {"here": 1, "at_the_same_sites_in_the_perfect_film": 2}}, "rough_addition_to_the_shifts_beside_the_defect_if_it_were_alone,_with_no_background_or_free_carriers,_as_a_point_charge_in_the_film's_calculated_static_permittivity_eV": 0.37, "mean_seconds_for_one_hole_on_16_vCPUs,_with_the_last_two_starting_from_r²SCAN's_orbitals": {"the start in PBEsol": 326, "r²SCAN": 564, "LAK": 675, "HSE06": 3130}, "run_times": ["r²SCAN ground state, with core levels and field gradients, in VASP, 2 runs (167 to 168 atoms): 388 to 690 s each on 16 vCPUs (AMD EPYC).", "single points with a core hole in r²SCAN, then LAK, then HSE06, in VASP, 2 runs (167 atoms): 4,467 to 4,929 s each on 16 vCPUs (AMD EPYC).", "LAK ground state, with core levels and field gradients, in VASP (167 atoms): 828 s on 16 vCPUs (Intel Xeon).", "HSE06 ground state, with core levels and field gradients, in VASP (167 atoms): 3,130 s on 16 vCPUs (Intel Xeon)."]}